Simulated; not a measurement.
{"material": "amorphous SiO₂/largely crystalline HfO₂ with an oxide layer of 50% B and 50% Mg", "family": "dipole layers between amorphous silica and largely crystalline hafnia", "design": {"dopant": "Mg", "codopant": "B", "share": 50}, "added_cations_1e14_per_cm2": {"B": 3.63, "Mg": 3.63}, "method": "Learned potentials made this structure. NEP89 quenched the two films, and PET-MAD relaxed them, and then, with every mass set to 25 u, melted the middle of the stack at 5000 K, held it at 3200 K for 4.5 ps, cooled it to 1400 K in 9 ps and then to 100 K, and relaxed it. r²SCAN at 500 eV (PAW, Γ point, dipole correction) then relaxed it for up to 12 steps, towards 0.12 eV/Å. Atoms tagged 0 stayed where the potentials put them, and those tagged 2 moved as one body. The undoped stacks' and crystalline oxides' values were calculated beforehand in the DFT code, with the same PAW files. A threshold shift is the vacuum step of a blank, which is the same stack with a layer of HfO₂, less this stack's.", "check_against_measurements": "This method missed its check: for six elements, differences between mean shifts were 0.32 V off, where 0.25 was allowed and predicting no change gives 0.44. That supports a large change's direction, and not its size. The other quantities are unchecked.", "limits": "There is no silicon channel, gate metal or fixed charge, and the layer was put at the interface by hand. The potentials have no explicit long-range electrostatics. PET-MAD's energies favour large dipoles more than r²SCAN's do, so it probably exaggerates differences between layers. The slab's free faces can set its gap. The melt's height is fixed by an assumed volume for each oxide, which the added thickness mostly repeats.", "note": "This is one small glass. Its step scatters from glass to glass by 0.6 to 1.2 V, depending on the layer, so only the mean of many is a prediction. A state's shares are as the DFT code divides it among the atoms, and another division would give other shares.", "zero_of_the_shifts": "The blank only adds HfO₂ to HfO₂, which should shift nothing, yet its vacuum step lies 0.26 ± 0.05 V from that of the stack with no layer, for an unknown cause. So the zero of these shifts is unsure by about that much, and those from the blank were mostly more negative than the measured ones. This layer's mean shift is negative from the blank and positive from the stack with no layer, so the calculation doesn't show which way it moves a threshold.", "threshold_shift_of_all_cells_V": {"mean": -0.23, "standard_error": 0.079, "cells": 127, "mean_from_the_stack_with_no_layer": 0.039}, "r2SCAN": {"vacuum_step_hafnia_less_silica_eV": -1.441, "slab_gap_eV": 4.083, "highest_filled_state_shares": {"O": 0.95, "Si": 0.04, "Hf": 0.0, "B": 0.0, "Mg": 0.01}, "lowest_empty_state_shares": {"O": 0.36, "Si": 0.01, "Hf": 0.63, "B": 0.0, "Mg": 0.0}, "threshold_shift_V": 0.425, "largest_force_left_eV_per_angstrom": 0.057, "dopants": {"B": {"effective_coordination_number": 2.95, "oxygen_bond_angstrom": 1.374, "share_of_its_oxygens_on_Si": 0.42, "share_of_its_oxygens_on_Hf": 0.5}, "Mg": {"effective_coordination_number": 4.08, "oxygen_bond_angstrom": 2.014, "share_of_its_oxygens_on_Si": 0.31, "share_of_its_oxygens_on_Hf": 0.62}}, "Si_O_Si_bridges": 40, "oxygens_on_one_Si": 16, "O_O_bonds": 0}, "structure_from_the_learned_potentials": {"cell_angstrom": [10.5, 10.5, 28.0], "elements": "O Si O O O Si Si Si Si O O Si O O O O Si O O O O O O Si O Si O O O O O Si O O O O Si O O Si O O Si O Si Si O O O Si Si Si Si O Si Si O Si O O O Si Si O O O O O O O O O O Hf O O O Hf Hf Hf O O O Hf O O O O Hf Hf Hf Hf O Hf Hf O O O O O Hf Hf O O O Hf Hf Hf O O O O O O O Hf O O O O O O O Hf O O Hf Hf Hf O O Hf O O O O Hf O O O O O O Hf O O O O B B O Mg O B O Mg O Mg B O Mg O", "tags": "100111011111110000011000110101110111101010111000010100011101000001110001222211122121211111112122112221212221222211121112211212122111221122112212111111111111111111", "positions_angstrom": [[4.578, 9.734, 11.765], [4.524, 10.298, 5.668], [1.972, 4.996, 6.214], [3.305, 0.067, 9.616], [2.781, 6.017, 10.53], [4.486, 2.977, 12.048], [3.104, 3.962, 6.784], [2.107, 6.313, 11.993], [5.747, 8.96, 10.936], [9.724, 6.706, 10.426], [7.688, 6.848, 12.682], [0.822, 9.009, 11.438], [3.545, 1.608, 11.808], [7.481, 2.88, 10.112], [4.598, 0.019, 7.306], [3.506, 0.895, 5.005], [0.924, 6.164, 6.679], [7.426, 4.479, 6.061], [9.435, 8.549, 8.378], [1.298, 7.946, 15.59], [7.217, 9.435, 11.391], [1.912, 10.171, 6.61], [0.801, 6.593, 8.248], [9.848, 1.529, 6.012], [0.953, 8.642, 9.887], [6.494, 6.231, 11.795], [3.828, 8.836, 5.444], [8.285, 1.219, 11.996], [4.62, 3.964, 6.117], [8.898, 1.228, 19.462], [4.294, 3.842, 10.67], [10.398, 7.526, 9.252], [3.237, 8.404, 7.962], [6.042, 2.601, 12.269], [0.03, 9.809, 17.204], [3.668, 3.396, 13.385], [3.33, 0.123, 11.226], [7.57, 10.186, 7.261], [8.523, 3.801, 12.399], [2.565, 8.672, 6.488], [9.829, 9.559, 11.808], [9.697, 3.078, 6.419], [7.598, 2.681, 11.72], [5.553, 7.407, 11.219], [1.245, 6.777, 16.679], [2.15, 1.126, 5.888], [9.974, 0.565, 7.325], [9.91, 5.659, 6.295], [6.497, 2.114, 6.648], [3.04, 4.528, 9.873], [7.138, 0.727, 6.078], [8.542, 10.35, 11.182], [8.919, 4.444, 6.767], [8.658, 4.427, 8.386], [4.135, 9.626, 8.591], [7.322, 4.284, 9.327], [5.48, 9.17, 9.358], [8.927, 2.422, 18.372], [6.092, 4.233, 8.263], [1.894, 10.175, 11.813], [2.488, 2.455, 6.784], [8.942, 10.105, 8.143], [6.124, 3.7, 6.72], [1.508, 7.546, 6.005], [8.492, 1.073, 5.233], [7.054, 5.39, 10.504], [8.749, 0.213, 9.631], [3.211, 6.238, 13.164], [3.309, 4.565, 8.249], [6.03, 0.002, 5.132], [0.724, 1.404, 5.155], [1.748, 3.629, 10.436], [3.594, 2.726, 21.177], [5.344, 3.842, 21.458], [0.097, 5.252, 20.977], [5.337, 5.213, 22.927], [5.593, 6.88, 17.993], [3.567, 0.112, 18.903], [6.759, 5.481, 18.694], [7.097, 1.259, 22.568], [7.094, 0.003, 20.986], [5.286, 1.28, 18.614], [1.843, 10.463, 22.94], [2.211, 2.074, 13.869], [7.091, 7.976, 21.169], [5.326, 9.44, 19.347], [1.896, 9.476, 19.342], [0.089, 5.634, 16.334], [4.361, 7.185, 16.542], [0.432, 0.407, 18.94], [10.332, 5.529, 18.941], [1.746, 9.889, 15.792], [3.582, 5.253, 20.977], [5.592, 2.918, 17.374], [8.847, 3.841, 21.461], [8.84, 5.216, 22.928], [3.043, 0.351, 14.49], [3.74, 3.35, 17.042], [8.849, 10.464, 22.938], [5.344, 10.464, 22.941], [5.341, 9.094, 21.468], [1.915, 2.836, 17.412], [3.591, 0.002, 20.984], [6.776, 4.486, 17.025], [0.096, 2.726, 21.179], [3.587, 6.504, 22.562], [1.844, 3.844, 21.465], [6.994, 0.122, 18.936], [0.096, 0.004, 20.98], [0.09, 7.978, 21.172], [5.348, 2.406, 22.988], [1.836, 7.657, 22.992], [8.871, 3.917, 19.102], [8.992, 9.861, 14.605], [7.568, 9.701, 17.178], [3.595, 1.257, 22.568], [5.597, 3.932, 19.277], [0.791, 2.812, 12.532], [9.553, 5.379, 14.233], [1.847, 2.406, 22.995], [5.342, 7.654, 22.99], [2.357, 0.687, 17.194], [7.636, 1.913, 17.493], [7.089, 6.507, 22.557], [8.874, 7.222, 15.692], [7.087, 5.252, 20.973], [7.462, 0.505, 15.605], [8.842, 9.094, 21.464], [0.096, 1.255, 22.568], [1.438, 2.933, 15.418], [8.578, 6.531, 18.514], [9.122, 8.348, 17.577], [7.098, 2.727, 21.174], [8.837, 7.656, 22.989], [5.719, 1.453, 15.8], [1.308, 4.321, 18.669], [1.84, 9.094, 21.465], [3.59, 7.977, 21.178], [10.352, 2.143, 17.67], [2.018, 1.657, 19.299], [1.841, 5.214, 22.939], [8.845, 2.407, 22.995], [8.777, 9.19, 19.352], [0.09, 6.508, 22.562], [5.429, 5.406, 12.728], [1.275, 7.677, 12.273], [2.713, 6.205, 16.937], [0.601, 0.468, 14.408], [9.6, 6.079, 15.363], [9.745, 0.494, 14.515], [6.426, 9.565, 14.684], [4.73, 10.339, 15.176], [3.76, 9.089, 16.467], [4.512, 6.029, 13.566], [0.96, 5.115, 12.151], [9.3, 5.772, 12.136], [9.033, 1.676, 14.743], [7.839, 8.224, 14.151], [1.166, 3.806, 11.668], [4.913, 6.526, 14.769], [9.745, 3.41, 13.934], [0.535, 7.272, 18.101]]}, "structure_after_r2SCAN": {"cell_angstrom": [10.5, 10.5, 28.0], "elements": "O Si O O O Si Si Si Si O O Si O O O O Si O O O O O O Si O Si O O O O O Si O O O O Si O O Si O O Si O Si Si O O O Si Si Si Si O Si Si O Si O O O Si Si O O O O O O O O O O Hf O O O Hf Hf Hf O O O Hf O O O O Hf Hf Hf Hf O Hf Hf O O O O O Hf Hf O O O Hf Hf Hf O O O O O O O Hf O O O O O O O Hf O O Hf Hf Hf O O Hf O O O O Hf O O O O O O Hf O O O O B B O Mg O B O Mg O Mg B O Mg O", "tags": "100111011111110000011000110101110111101010111000010100011101000001110001222211122121211111112122112221212221222211121112211212122111221122112212111111111111111111", "positions_angstrom": [[4.652, 9.74, 11.742], [4.524, 10.298, 5.668], [1.972, 4.996, 6.214], [3.34, 0.094, 9.601], [2.878, 6.043, 10.503], [4.586, 3.017, 12.014], [3.104, 3.962, 6.784], [2.195, 6.326, 11.961], [5.8, 8.938, 10.906], [9.787, 6.738, 10.435], [7.798, 6.789, 12.63], [0.901, 9.032, 11.388], [3.664, 1.631, 11.75], [7.482, 2.844, 10.073], [4.598, 0.019, 7.306], [3.506, 0.895, 5.005], [0.924, 6.164, 6.679], [7.426, 4.479, 6.061], [9.435, 8.549, 8.378], [1.626, 7.87, 15.413], [7.29, 9.386, 11.316], [1.912, 10.171, 6.61], [0.801, 6.593, 8.248], [9.848, 1.529, 6.012], [1.003, 8.67, 9.835], [6.569, 6.213, 11.777], [3.828, 8.836, 5.444], [8.295, 1.181, 11.978], [4.62, 3.964, 6.117], [9.105, 1.155, 19.236], [4.396, 3.874, 10.636], [10.427, 7.55, 9.242], [3.237, 8.404, 7.962], [6.129, 2.624, 12.269], [0.229, 9.732, 16.974], [3.74, 3.425, 13.326], [3.415, 0.142, 11.205], [7.57, 10.186, 7.261], [8.642, 3.753, 12.304], [2.565, 8.672, 6.488], [9.905, 9.575, 11.752], [9.697, 3.078, 6.419], [7.662, 2.657, 11.675], [5.615, 7.396, 11.237], [1.512, 6.723, 16.523], [2.15, 1.126, 5.888], [9.974, 0.565, 7.325], [9.91, 5.659, 6.295], [6.497, 2.114, 6.648], [3.124, 4.55, 9.86], [7.138, 0.727, 6.078], [8.593, 10.334, 11.147], [8.919, 4.444, 6.767], [8.658, 4.427, 8.386], [4.135, 9.626, 8.591], [7.328, 4.261, 9.311], [5.48, 9.133, 9.338], [9.134, 2.328, 18.127], [6.092, 4.233, 8.263], [1.97, 10.204, 11.773], [2.488, 2.455, 6.784], [8.942, 10.105, 8.143], [6.124, 3.7, 6.72], [1.508, 7.546, 6.005], [8.492, 1.073, 5.233], [7.101, 5.37, 10.484], [8.777, 0.243, 9.612], [3.292, 6.238, 13.135], [3.309, 4.565, 8.249], [6.03, 0.002, 5.132], [0.724, 1.404, 5.155], [1.847, 3.64, 10.393], [3.818, 2.604, 20.913], [5.568, 3.721, 21.194], [0.321, 5.131, 20.713], [5.561, 5.092, 22.663], [5.868, 6.788, 17.814], [3.799, -0.034, 18.604], [7.024, 5.351, 18.447], [7.321, 1.138, 22.304], [7.318, -0.119, 20.722], [5.489, 1.178, 18.337], [2.067, 10.341, 22.676], [2.335, 2.03, 13.74], [7.315, 7.855, 20.905], [5.561, 9.33, 19.084], [2.113, 9.381, 19.079], [0.355, 5.585, 16.156], [4.564, 7.236, 16.483], [0.669, 0.342, 18.707], [10.556, 5.446, 18.701], [1.911, 9.841, 15.615], [3.806, 5.132, 20.713], [5.784, 2.849, 17.126], [9.072, 3.719, 21.197], [9.065, 5.094, 22.664], [3.214, 0.308, 14.339], [3.938, 3.282, 16.777], [9.073, 10.342, 22.674], [5.568, 10.342, 22.677], [5.566, 8.972, 21.204], [2.132, 2.771, 17.227], [3.815, -0.12, 20.72], [7.008, 4.389, 16.764], [0.32, 2.604, 20.915], [3.812, 6.383, 22.298], [2.068, 3.722, 21.201], [7.2, 0.04, 18.694], [0.32, -0.118, 20.716], [0.314, 7.856, 20.908], [5.572, 2.284, 22.724], [2.06, 7.535, 22.728], [9.074, 3.833, 18.832], [9.168, 9.797, 14.428], [7.767, 9.607, 16.95], [3.819, 1.135, 22.304], [5.824, 3.818, 19.014], [0.888, 2.801, 12.451], [9.717, 5.295, 14.113], [2.071, 2.284, 22.731], [5.566, 7.532, 22.726], [2.481, 0.654, 16.992], [7.846, 1.808, 17.25], [7.313, 6.385, 22.293], [9.122, 7.172, 15.515], [7.311, 5.13, 20.709], [7.633, 0.449, 15.401], [9.066, 8.972, 21.2], [0.32, 1.133, 22.304], [1.557, 2.896, 15.266], [8.808, 6.449, 18.283], [9.328, 8.277, 17.37], [7.322, 2.606, 20.91], [9.062, 7.534, 22.725], [5.908, 1.414, 15.538], [1.544, 4.237, 18.493], [2.064, 8.972, 21.201], [3.814, 7.855, 20.914], [10.565, 2.066, 17.447], [2.241, 1.578, 19.089], [2.065, 5.092, 22.675], [9.069, 2.285, 22.731], [8.994, 9.112, 19.118], [0.314, 6.386, 22.298], [5.508, 5.39, 12.713], [1.382, 7.706, 12.217], [2.973, 6.175, 16.865], [0.77, 0.407, 14.253], [9.83, 6.019, 15.212], [9.918, 0.432, 14.358], [6.59, 9.486, 14.518], [4.911, 10.299, 14.978], [3.995, 9.172, 16.506], [4.601, 6.067, 13.517], [1.063, 5.119, 12.102], [9.386, 5.706, 12.067], [9.218, 1.614, 14.589], [8.005, 8.161, 14.036], [1.266, 3.814, 11.617], [5.029, 6.651, 14.672], [9.894, 3.35, 13.829], [0.76, 7.217, 17.914]]}, "run_times": ["melt and quench of 2 cells with the learned potential PET-MAD, 64 runs (162 atoms): 2,674 to 4,575 s each on 4 vCPUs (AMD EPYC, Intel Xeon).", "r²SCAN relaxation, 128 runs (162 atoms): 99 to 1,332 s each on 16 vCPUs (AMD EPYC, Intel Xeon).", "HSE06 single point, 4 runs (162 atoms): 365 to 832 s each on 16 vCPUs (AMD EPYC, Intel Xeon)."]}